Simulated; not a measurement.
{"formula": "Mg2HgCdSe4", "space_group": "I-42m", "property": "Raman spectrum", "method": {"name": "harmonic modes at Γ, from force constants by displacements in r²SCAN+rVV10, and Born charges and Raman tensors by perturbation theory in r²SCAN, with Placzek's formula for a powder's areas at 532 nm and 300 K, off resonance", "program": "Our DFT code, with our own scripts for the modes, their symmetries and their areas", "known_error": "In our tests on 40 insulators, half of 110 measured Raman lines were met within 1.4%, and nine in ten within 7%; the line of largest area was the one that is measured strongest in 8 of 10 crystals (whose spectra we took from memory), and no efficiency was set against a measured one."}, "notes": ["Strongest means of largest area. Widths aren't calculated, and a narrow line may stand taller.", "Only a few kinds of bond are examined in naming a mode's motion, so it may also stretch others.", "Stability away from Γ wasn't calculated.", "The values leave out spin–orbit coupling.", "The remaining notes are on the crystal's structure and ground state.", "The gap in r²SCAN+rVV10 is typically 20 to 30% too narrow, by our tests.", "With spin–orbit coupling a gap in r²SCAN+rVV10 is usually too narrow, so it needn't be nearer the real one than the gap without."], "caution": "Some of these results are doubtful; see the notes after them.", "values": {"lines_allowed_by_symmetry": 14, "strongest_line_cm-1": 164, "strongest_line_percent_of_area": 36, "strongest_line_efficiency_1e-9_per_cm_per_sr": 190, "total_efficiency_1e-9_per_cm_per_sr": 540, "lines": [{"frequency_cm-1": 36, "symmetry": "B2", "area_percent_of_strongest": null, "kinetic_energy_and_motion": "Hg 47%, Cd 34%, Se 19%"}, {"frequency_cm-1": 42, "symmetry": "E", "area_percent_of_strongest": null, "kinetic_energy_and_motion": "Se 44%, Hg 42%"}, {"frequency_cm-1": 67, "symmetry": "E", "area_percent_of_strongest": 67, "kinetic_energy_and_motion": "Cd 47%, Se 36%"}, {"frequency_cm-1": 94, "symmetry": "B1", "area_percent_of_strongest": "<1", "kinetic_energy_and_motion": "Se 70%, Mg 30%"}, {"frequency_cm-1": 142, "symmetry": "B2", "area_percent_of_strongest": 5, "kinetic_energy_and_motion": "Se 49%, Cd 27%, Hg 21%"}, {"frequency_cm-1": 150, "symmetry": "E", "area_percent_of_strongest": 11, "kinetic_energy_and_motion": "Se 77%, Hg 18%"}, {"frequency_cm-1": 164, "symmetry": "A1", "area_percent_of_strongest": 100, "kinetic_energy_and_motion": "Se 100%"}, {"frequency_cm-1": 170, "symmetry": "E", "area_percent_of_strongest": 7, "kinetic_energy_and_motion": "Se 62%, Cd 35%; stretches Cd–Se"}, {"frequency_cm-1": 173, "symmetry": "A1", "area_percent_of_strongest": 72, "kinetic_energy_and_motion": "Se 100%"}, {"frequency_cm-1": 192, "symmetry": "B2", "area_percent_of_strongest": 13, "kinetic_energy_and_motion": "Se 76%, Cd 22%; stretches Cd–Se"}, {"frequency_cm-1": 265, "symmetry": "B1", "area_percent_of_strongest": "<1", "kinetic_energy_and_motion": "Mg 70%, Se 30%; stretches Mg–Se"}, {"frequency_cm-1": 283, "symmetry": "B2", "area_percent_of_strongest": 2, "kinetic_energy_and_motion": "Mg 90%; stretches Mg–Se"}, {"frequency_cm-1": 283, "symmetry": "E", "area_percent_of_strongest": 2, "kinetic_energy_and_motion": "Mg 90%; stretches Mg–Se"}, {"frequency_cm-1": 283, "symmetry": "E", "area_percent_of_strongest": 2, "kinetic_energy_and_motion": "Mg 76%, Se 24%; stretches Mg–Se"}], "optical_modes_by_where_symmetry_allows_them": {"Raman": "2A1 + 2B1", "Raman and infrared": "4B2 + 6E", "neither Raman nor infrared": "A2"}, "mean_electronic_permittivity": 5.85}, "structure": {"cell": {"a": 6.047, "c": 11.946}, "sites": [["Mg", "4d", 0, 0.5, 0.25], ["Hg", "2a", 0, 0, 0], ["Cd", "2b", 0, 0, 0.5], ["Se", "8i", 0.2481, 0.2481, 0.3686]], "relaxed_in": "r²SCAN+rVV10", "starting_structure": "a calculated one from the Alexandria database"}, "ground_state": {"method": "r²SCAN+rVV10", "program": "our DFT code", "energy_above_hull_meV_per_atom": 26, "magnetic_order": "none"}, "repeats": [{"of": "the Raman spectrum", "report": ["Where the record gives no value, any figure that this repeat has for it isn't a value either.", "The force constants were calculated again, by displacements in VASP with r²SCAN+rVV10, on the first calculation's structure, with no atom relaxed again. The highest mode lies at 283 cm⁻¹. The line at 164 cm⁻¹ moves to 164. The strengths weren't repeated, so the choice of the strongest line is the first calculation's. They would be compared in PBEsol, whose gap here is under the 1 eV that VASP's permittivity needs to settle.", "A value that rests on strengths which weren't repeated (here the scattering efficiency of the strongest Raman line above 50 cm⁻¹; the scattering efficiency of all the Raman lines above 50 cm⁻¹, longitudinal ones aside; the share of the strongest Raman line in the spectrum's area) isn't checked by this."], "run_times": {"this_calculation": ["Our DFT code, PBEsol DFPT Raman tensors and χ⁽²⁾ with their ground state (8 atoms, 4×4×4 k-mesh, 9×9×9 k-mesh for the density and further k-points of its own for the field's response): 8.0 min on 16 vCPUs (AMD EPYC)."]}}], "notes_on_the_results": {"notes": ["Its lines under 50 cm⁻¹ aren't counted among the strongest, in the shares or in the efficiencies. They lie close to the laser's own line, and their areas go nearly as the inverse square of an unsure frequency. As calculated, and in percent of the strongest line above 50 cm⁻¹, those areas are 209 at 36 and 1168 at 42 cm⁻¹.", "The line at 173 cm⁻¹ is 72% as strong as the strongest, so the calculation's error could make them change places.", "In the vibration at 164 cm⁻¹, with the largest move of an atom taken as 0.1 Å, the first-order changes of length include +0.07 Å for Cd–Se (2.64 Å long) and −0.09 Å for Hg–Se (2.67 Å long).", "With a least direct gap of only 1.50 eV in r²SCAN+rVV10, the Raman strengths are rough, and in our test a gap of 1.2 eV gave ZnO the wrong strongest line. They grow fast as a gap narrows, so any error in the gap shows in them, and a laser of 2.33 eV that is near the real gap, or above it, gives other strengths, by resonance.", "Polar modes are given at their transverse frequencies, with only the Raman area that is scattered within about 15 cm⁻¹ of those. Their longitudinal and oblique waves scatter at other frequencies, up to 317 cm⁻¹, and are left out of the lines, the total and the shares."]}, "run_times": {"this_property": ["Our DFT code, r²SCAN+rVV10 finite-difference Γ-point phonons with their ground state (8 atoms, 75 k-points): 30 s on 16 vCPUs (AMD EPYC).", "Our DFT code, r²SCAN DFPT permittivity and Born charges with their ground state (8 atoms, 75 k-points, 7×7×7 k-mesh for the density and further k-points of its own for the field's response): 2.1 min on 4 vCPUs (Intel Xeon 6975P-C).", "Our DFT code, r²SCAN DFPT Raman tensors and χ⁽²⁾ with their ground state (8 atoms, 4×4×4 k-mesh, 9×9×9 k-mesh for the density and further k-points of its own for the field's response): 4.5 min on 16 vCPUs (AMD EPYC).", "Together these used 89 vCPU-minutes."]}}